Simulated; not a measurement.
{"material": "amorphous SiO₂/largely crystalline HfO₂ with an oxide layer of 50% B and 50% In", "family": "dipole layers between amorphous silica and largely crystalline hafnia", "design": {"dopant": "B", "codopant": "In", "share": 50}, "added_cations_1e14_per_cm2": {"B": 3.63, "In": 3.63}, "method": "Learned potentials made this structure. NEP89 quenched the two films, and PET-MAD relaxed them, and then, with every mass set to 25 u, melted the middle of the stack at 5000 K, held it at 3200 K for 4.5 ps, cooled it to 1400 K in 9 ps and then to 100 K, and relaxed it. r²SCAN at 500 eV (PAW, Γ point, dipole correction) then relaxed it for up to 12 steps, towards 0.12 eV/Å. Atoms tagged 0 stayed where the potentials put them, and those tagged 2 moved as one body. The undoped stacks' and crystalline oxides' values were calculated beforehand in the DFT code, with the same PAW files. A threshold shift is the vacuum step of a blank, which is the same stack with a layer of HfO₂, less this stack's.", "check_against_measurements": "This method missed its check: for six elements, differences between mean shifts were 0.32 V off, where 0.25 was allowed and predicting no change gives 0.44. That supports a large change's direction, and not its size. The other quantities are unchecked. No measured shift was compared for B. No measured shift was compared for In.", "limits": "There is no silicon channel, gate metal or fixed charge, and the layer was put at the interface by hand. The potentials have no explicit long-range electrostatics. PET-MAD's energies favour large dipoles more than r²SCAN's do, so it probably exaggerates differences between layers. The slab's free faces can set its gap. The melt's height is fixed by an assumed volume for each oxide, which the added thickness mostly repeats.", "note": "This is one small glass. Its step scatters from glass to glass by 0.6 to 1.2 V, depending on the layer, so only the mean of many is a prediction. A state's shares are as the DFT code divides it among the atoms, and another division would give other shares.", "zero_of_the_shifts": "The blank only adds HfO₂ to HfO₂, which should shift nothing, yet its vacuum step lies 0.26 ± 0.05 V from that of the stack with no layer, for an unknown cause. So the zero of these shifts is unsure by about that much, and those from the blank were mostly more negative than the measured ones. This layer's mean shift is negative from the blank and positive from the stack with no layer, so the calculation doesn't show which way it moves a threshold.", "threshold_shift_of_all_cells_V": {"mean": -0.071, "standard_error": 0.074, "cells": 126, "mean_from_the_stack_with_no_layer": 0.189}, "r2SCAN": {"vacuum_step_hafnia_less_silica_eV": -1.795, "slab_gap_eV": 3.719, "highest_filled_state_shares": {"O": 0.96, "Si": 0.02, "Hf": 0.01, "In": 0.02, "B": 0.0}, "lowest_empty_state_shares": {"O": 0.5, "Si": 0.0, "Hf": 0.11, "In": 0.37, "B": 0.02}, "threshold_shift_V": 0.168, "largest_force_left_eV_per_angstrom": 0.216, "dopants": {"B": {"effective_coordination_number": 2.74, "oxygen_bond_angstrom": 1.344, "share_of_its_oxygens_on_Si": 0.45, "share_of_its_oxygens_on_Hf": 0.45}, "In": {"effective_coordination_number": 5.04, "oxygen_bond_angstrom": 2.129, "share_of_its_oxygens_on_Si": 0.18, "share_of_its_oxygens_on_Hf": 0.76}}, "Si_O_Si_bridges": 43, "oxygens_on_one_Si": 10, "O_O_bonds": 0}, "structure_from_the_learned_potentials": {"cell_angstrom": [10.5, 10.5, 29.0], "elements": "O O O Si O Si Si Si O O O O O O Si O Si Si O O O O O O Si O Si O O Si Si Si O Si O O O Si Si O O O O O O O O Si O O O Si O Si O O O O O O Si O Si O Si O Si O Si O Si O O O O O O O Hf O O O O O O Hf Hf Hf O Hf O Hf O O Hf O O O O O O O O O O Hf O O Hf O O O O Hf O Hf Hf O O O O Hf O Hf O O Hf O O O Hf Hf O O Hf Hf Hf Hf O Hf Hf O O Hf In O O In O B In O O B O B O B O O In O O O", "tags": "10100011111111100111100011000101010111110011101110101110000000100111000011211211212212221111122212121121122211221111222221211221111121222221222111111111111111111111", "positions_angstrom": [[5.121, 7.932, 11.419], [4.009, 0.845, 5.847], [1.462, 2.758, 12.198], [4.506, 9.771, 5.962], [3.148, 3.468, 6.314], [2.521, 4.906, 6.911], [3.637, 5.034, 9.831], [9.082, 2.974, 9.313], [5.241, 0.052, 12.438], [1.518, 8.621, 14.668], [9.509, 7.726, 12.367], [7.956, 6.036, 14.605], [0.469, 5.191, 11.324], [7.094, 4.539, 12.519], [5.613, 1.64, 12.386], [4.399, 2.02, 8.207], [7.486, 9.611, 6.153], [3.909, 2.071, 9.907], [2.646, 1.026, 13.591], [2.857, 1.063, 10.739], [7.348, 9.166, 11.99], [7.993, 0.663, 6.012], [10.472, 0.589, 6.396], [8.596, 8.468, 5.739], [5.832, 9.409, 11.457], [7.402, 6.791, 10.856], [9.773, 7.464, 6.295], [3.448, 8.718, 5.251], [9.188, 4.302, 8.424], [1.904, 1.17, 12.137], [3.411, 1.947, 6.909], [6.759, 5.188, 13.953], [0.634, 7.739, 5.405], [0.265, 3.591, 11.549], [2.069, 1.305, 7.568], [2.76, 6.118, 10.599], [1.704, 7.069, 12.7], [8.347, 8.049, 11.333], [2.417, 7.38, 14.099], [7.884, 3.171, 10.368], [2.666, 6.396, 6.203], [0.243, 10.16, 8.792], [8.932, 8.74, 9.988], [3.224, 3.519, 10.146], [3.327, 7.59, 16.742], [9.349, 5.873, 6.222], [5.817, 9.877, 9.887], [1.342, 6.557, 11.197], [0.82, 7.741, 10.208], [8.902, 1.745, 8.29], [5.223, 2.108, 10.875], [9.834, 4.478, 6.936], [5.155, 5.367, 10.324], [7.914, 3.254, 11.986], [10.466, 2.851, 10.134], [1.863, 9.152, 7.091], [10.144, 7.732, 7.872], [6.03, 9.548, 5.38], [9.42, 3.087, 6.13], [0.948, 4.583, 7.084], [9.185, 1.55, 6.69], [3.348, 5.159, 8.268], [5.836, 6.825, 10.414], [7.209, 9.273, 7.716], [2.166, 7.961, 5.976], [9.444, 3.395, 12.495], [10.336, 8.614, 9.225], [7.212, 1.9, 12.549], [1.078, 0.036, 7.452], [4.611, 9.432, 7.56], [5.838, 8.989, 8.514], [5.655, 7.423, 8.902], [3.174, 2.513, 17.987], [3.105, 4.318, 19.755], [1.679, 4.316, 23.697], [5.866, 0.819, 20.064], [0.599, 7.83, 20.158], [4.118, 0.807, 23.747], [2.673, 1.859, 15.363], [8.137, 4.342, 19.218], [1.714, 2.57, 21.74], [2.328, 6.132, 15.186], [1.678, 0.816, 23.693], [6.931, 7.811, 23.698], [0.364, 2.568, 18.186], [5.556, 4.31, 22.224], [0.308, 4.313, 22.222], [8.224, 6.059, 23.322], [0.58, 4.323, 20.108], [7.047, 2.61, 19.647], [3.397, 9.598, 18.257], [1.869, 5.968, 19.609], [5.465, 6.173, 13.769], [4.121, 4.309, 23.748], [5.555, 0.808, 22.225], [9.369, 0.812, 23.749], [3.891, 0.539, 16.288], [1.716, 9.561, 21.739], [8.74, 9.529, 17.979], [9.372, 4.311, 23.747], [9.133, 8.872, 15.083], [3.109, 7.584, 19.659], [9.687, 2.564, 21.932], [8.317, 1.129, 19.248], [3.937, 7.921, 14.065], [8.222, 9.559, 23.323], [9.692, 9.564, 21.934], [4.439, 2.559, 21.934], [7.319, 9.746, 19.534], [5.763, 2.576, 18.09], [6.966, 6.062, 21.738], [9.69, 6.062, 21.928], [5.524, 6.066, 18.084], [7.876, 7.596, 15.755], [5.803, 7.79, 20.064], [1.844, 2.521, 19.605], [8.221, 2.561, 23.324], [4.441, 9.558, 21.931], [6.967, 9.556, 21.74], [6.93, 4.313, 23.694], [1.68, 7.81, 23.691], [4.463, 0.871, 18.296], [1.717, 6.058, 21.735], [9.783, 7.862, 18.559], [0.414, 6.185, 18.163], [4.441, 6.059, 21.931], [0.305, 0.815, 22.224], [4.923, 2.465, 13.622], [3.122, 0.871, 19.88], [8.31, 7.836, 19.928], [1.987, 9.55, 19.718], [4.427, 4.196, 18.233], [9.372, 7.809, 23.744], [0.617, 0.67, 20.012], [0.308, 7.81, 22.219], [5.559, 7.808, 22.224], [2.972, 6.058, 23.32], [2.971, 2.561, 23.323], [4.121, 7.808, 23.748], [7.043, 6.135, 19.512], [2.972, 9.558, 23.322], [6.964, 2.56, 21.741], [6.928, 0.81, 23.694], [4.64, 7.949, 18.374], [9.891, 4.379, 18.2], [9.629, 4.194, 16.109], [4.157, 3.329, 15.688], [10.141, 0.635, 17.938], [1.122, 0.777, 16.244], [2.826, 6.341, 16.45], [2.29, 9.515, 16.376], [0.829, 9.222, 18.02], [0.681, 0.103, 12.165], [5.148, 7.36, 14.383], [5.911, 9.578, 18.118], [5.133, 3.258, 14.754], [1.242, 3.372, 15.03], [0.175, 3.785, 15.534], [8.24, 6.772, 17.604], [2.881, 5.422, 17.47], [10.363, 9.242, 13.464], [6.288, 3.978, 14.935], [5.758, 4.37, 20.039], [5.974, 7.949, 15.302]]}, "structure_after_r2SCAN": {"cell_angstrom": [10.5, 10.5, 29.0], "elements": "O O O Si O Si Si Si O O O O O O Si O Si Si O O O O O O Si O Si O O Si Si Si O Si O O O Si Si O O O O O O O O Si O O O Si O Si O O O O O O Si O Si O Si O Si O Si O Si O O O O O O O Hf O O O O O O Hf Hf Hf O Hf O Hf O O Hf O O O O O O O O O O Hf O O Hf O O O O Hf O Hf Hf O O O O Hf O Hf O O Hf O O O Hf Hf O O Hf Hf Hf Hf O Hf Hf O O Hf In O O In O B In O O B O B O B O O In O O O", "tags": "10100011111111100111100011000101010111110011101110101110000000100111000011211211212212221111122212121121122211221111222221211221111121222221222111111111111111111111", "positions_angstrom": [[5.174, 7.904, 11.422], [4.009, 0.845, 5.847], [1.555, 2.657, 12.083], [4.506, 9.771, 5.962], [3.148, 3.468, 6.314], [2.521, 4.906, 6.911], [3.687, 5.004, 9.813], [9.099, 2.968, 9.299], [5.359, 0.041, 12.446], [1.455, 8.43, 14.554], [9.546, 7.592, 12.281], [7.957, 6.275, 14.646], [0.532, 5.09, 11.171], [7.327, 4.64, 12.538], [5.686, 1.631, 12.365], [4.399, 2.02, 8.207], [7.486, 9.611, 6.153], [3.958, 2.051, 9.87], [2.814, 0.9, 13.383], [2.918, 0.981, 10.592], [7.401, 9.099, 11.978], [7.993, 0.663, 6.012], [10.472, 0.589, 6.396], [8.596, 8.468, 5.739], [5.892, 9.378, 11.454], [7.43, 6.748, 10.784], [9.773, 7.464, 6.295], [3.448, 8.718, 5.251], [9.188, 4.302, 8.424], [1.988, 1.068, 11.989], [3.411, 1.947, 6.909], [6.91, 5.285, 13.954], [0.634, 7.739, 5.405], [0.356, 3.499, 11.456], [2.069, 1.305, 7.568], [2.823, 6.108, 10.56], [1.656, 6.992, 12.56], [8.375, 7.982, 11.286], [2.371, 7.227, 13.943], [7.94, 3.193, 10.39], [2.666, 6.396, 6.203], [0.243, 10.16, 8.792], [8.949, 8.739, 9.978], [3.276, 3.494, 10.143], [3.339, 7.35, 16.487], [9.349, 5.873, 6.222], [5.84, 9.865, 9.894], [1.354, 6.486, 11.063], [0.846, 7.699, 10.121], [8.902, 1.745, 8.29], [5.254, 2.095, 10.875], [9.834, 4.478, 6.936], [5.204, 5.331, 10.302], [8.022, 3.288, 12.002], [10.504, 2.763, 10.06], [1.863, 9.152, 7.091], [10.144, 7.732, 7.872], [6.03, 9.548, 5.38], [9.42, 3.087, 6.13], [0.948, 4.583, 7.084], [9.185, 1.55, 6.69], [3.348, 5.159, 8.268], [5.859, 6.801, 10.392], [7.209, 9.273, 7.716], [2.166, 7.961, 5.976], [9.577, 3.313, 12.464], [10.344, 8.617, 9.207], [7.262, 1.966, 12.565], [1.078, 0.036, 7.452], [4.611, 9.432, 7.56], [5.838, 8.989, 8.514], [5.655, 7.423, 8.902], [3.331, 2.253, 17.613], [3.3, 4.066, 19.394], [1.89, 4.089, 23.305], [6.072, 0.568, 19.673], [0.827, 7.603, 19.776], [4.328, 0.58, 23.355], [2.94, 1.769, 15.14], [8.334, 4.105, 18.822], [1.925, 2.342, 21.349], [2.312, 5.919, 14.944], [1.888, 0.589, 23.302], [7.141, 7.584, 23.306], [0.509, 2.346, 17.825], [5.766, 4.083, 21.832], [0.518, 4.086, 21.83], [8.434, 5.832, 22.93], [0.767, 4.107, 19.708], [7.262, 2.385, 19.254], [3.63, 9.389, 17.874], [2.079, 5.732, 19.213], [5.515, 6.127, 13.729], [4.331, 4.082, 23.356], [5.766, 0.581, 21.833], [9.579, 0.585, 23.358], [4.172, 0.38, 15.935], [1.927, 9.334, 21.348], [8.87, 9.226, 17.522], [9.582, 4.084, 23.355], [9.023, 9.038, 14.817], [3.322, 7.365, 19.27], [9.898, 2.337, 21.54], [8.502, 0.862, 18.819], [3.885, 7.808, 13.932], [8.432, 9.332, 22.931], [9.902, 9.337, 21.542], [4.649, 2.332, 21.542], [7.498, 9.478, 19.169], [5.954, 2.347, 17.729], [7.176, 5.834, 21.346], [9.9, 5.834, 21.536], [5.664, 5.817, 17.708], [7.813, 7.896, 15.763], [6.019, 7.596, 19.642], [2.017, 2.296, 19.22], [8.431, 2.334, 22.933], [4.651, 9.331, 21.54], [7.177, 9.328, 21.349], [7.141, 4.086, 23.302], [1.89, 7.583, 23.299], [4.674, 0.667, 17.95], [1.927, 5.831, 21.343], [9.981, 7.636, 18.235], [0.56, 5.978, 17.784], [4.651, 5.832, 21.54], [0.515, 0.588, 21.832], [4.988, 2.444, 13.638], [3.317, 0.64, 19.513], [8.554, 7.65, 19.641], [2.2, 9.318, 19.334], [4.604, 3.97, 17.836], [9.582, 7.582, 23.352], [0.809, 0.45, 19.637], [0.518, 7.583, 21.827], [5.769, 7.581, 21.833], [3.182, 5.831, 22.928], [3.181, 2.333, 22.931], [4.331, 7.581, 23.356], [7.235, 5.911, 19.12], [3.182, 9.33, 22.93], [7.174, 2.332, 21.35], [7.138, 0.583, 23.302], [4.837, 7.712, 17.933], [10.068, 4.164, 17.78], [9.762, 3.97, 15.687], [4.363, 3.377, 15.65], [10.311, 0.406, 17.543], [1.394, 0.641, 15.934], [2.844, 6.11, 16.193], [2.534, 9.383, 16.014], [0.993, 9.045, 17.67], [0.762, 0.014, 12.036], [5.109, 7.296, 14.316], [6.176, 9.3, 17.678], [5.329, 3.29, 14.702], [1.493, 3.25, 14.792], [0.354, 3.614, 15.163], [8.329, 6.602, 17.376], [2.957, 5.176, 17.194], [10.383, 9.169, 13.293], [6.489, 3.986, 14.86], [5.981, 4.131, 19.662], [5.837, 7.931, 15.297]]}, "run_times": ["melt and quench of 2 cells with the learned potential PET-MAD, 64 runs (164 atoms): 2,041 to 6,182 s each on 4 vCPUs (AMD EPYC, Intel Xeon).", "r²SCAN relaxation, 128 runs (164 atoms): 115 to 1,090 s each on 16 vCPUs (AMD EPYC, Intel Xeon).", "HSE06 single point, 4 runs (164 atoms): 442 to 849 s each on 16 vCPUs (AMD EPYC, Intel Xeon)."]}